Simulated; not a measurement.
{"material": "amorphous SiO₂/largely crystalline HfO₂ with an oxide layer of 75% Th and 25% B", "family": "dipole layers between amorphous silica and largely crystalline hafnia", "design": {"dopant": "B", "codopant": "Th", "share": 75}, "added_cations_1e14_per_cm2": {"B": 1.81, "Th": 5.44}, "method": "Learned potentials made this structure. NEP89 quenched the two films, and PET-MAD relaxed them, and then, with every mass set to 25 u, melted the middle of the stack at 5000 K, held it at 3200 K for 4.5 ps, cooled it to 1400 K in 9 ps and then to 100 K, and relaxed it. r²SCAN at 500 eV (PAW, Γ point, dipole correction) then relaxed it for up to 12 steps, towards 0.12 eV/Å. Atoms tagged 0 stayed where the potentials put them, and those tagged 2 moved as one body. The undoped stacks' and crystalline oxides' values were calculated beforehand in the DFT code, with the same PAW files. A threshold shift is the vacuum step of a blank, which is the same stack with a layer of HfO₂, less this stack's.", "check_against_measurements": "This method missed its check: for six elements, differences between mean shifts were 0.32 V off, where 0.25 was allowed and predicting no change gives 0.44. That supports a large change's direction, and not its size. The other quantities are unchecked. No measured shift was compared for B. No measured shift was compared for Th.", "limits": "There is no silicon channel, gate metal or fixed charge, and the layer was put at the interface by hand. The potentials have no explicit long-range electrostatics. PET-MAD's energies favour large dipoles more than r²SCAN's do, so it probably exaggerates differences between layers. The slab's free faces can set its gap. The melt's height is fixed by an assumed volume for each oxide, which the added thickness mostly repeats.", "note": "This is one small glass. Its step scatters from glass to glass by 0.6 to 1.2 V, depending on the layer, so only the mean of many is a prediction. A state's shares are as the DFT code divides it among the atoms, and another division would give other shares.", "zero_of_the_shifts": "The blank only adds HfO₂ to HfO₂, which should shift nothing, yet its vacuum step lies 0.26 ± 0.05 V from that of the stack with no layer, for an unknown cause. So the zero of these shifts is unsure by about that much, and those from the blank were mostly more negative than the measured ones.", "threshold_shift_of_all_cells_V": {"mean": -0.376, "standard_error": 0.064, "cells": 128, "mean_from_the_stack_with_no_layer": -0.111}, "r2SCAN": {"vacuum_step_hafnia_less_silica_eV": 0.915, "slab_gap_eV": 2.718, "highest_filled_state_shares": {"O": 0.95, "Si": 0.0, "Hf": 0.04, "Th": 0.0, "B": 0.0}, "lowest_empty_state_shares": {"O": 0.56, "Si": 0.43, "Hf": 0.0, "Th": 0.01, "B": 0.0}, "threshold_shift_V": -1.969, "largest_force_left_eV_per_angstrom": 0.382, "dopants": {"B": {"effective_coordination_number": 3.29, "oxygen_bond_angstrom": 1.424, "share_of_its_oxygens_on_Si": 0.0, "share_of_its_oxygens_on_Hf": 0.71}, "Th": {"effective_coordination_number": 5.12, "oxygen_bond_angstrom": 2.31, "share_of_its_oxygens_on_Si": 0.2, "share_of_its_oxygens_on_Hf": 0.56}}, "Si_O_Si_bridges": 45, "oxygens_on_one_Si": 5, "O_O_bonds": 0}, "structure_from_the_learned_potentials": {"cell_angstrom": [10.5, 10.5, 30.0], "elements": "O Si O O O Si Si Si Si O O Si O O Si O O Si O O O Si O O O O O Si Si Si O O O O O Si O Si O Si O O O Si Si O O O Si Si O O Si O Si O O O O O O Si O O Si O O O O O O Si Hf O O Hf O Hf O Hf O O Hf O Hf O O O O O Hf Hf Hf O O Hf O O O Hf O Hf O Hf O O O O Hf Hf Hf Hf O Hf O O O Hf O O O O O Hf O Hf O O O O Hf O O O O Hf O O O O O Hf O O Th O Th O O O O Th O B Th O O O O O Th O O Th B O O", "tags": "00010110100001111010110111100011010001011100000110011110100001100101011122221121112222111111222122112222111122111222211221212211111221112122221111111111111111111111111", "positions_angstrom": [[9.705, 2.914, 5.548], [5.353, 4.503, 6.959], [2.316, 9.972, 6.073], [1.698, 2.987, 11.339], [0.91, 6.389, 7.889], [9.586, 6.182, 12.066], [5.445, 10.432, 12.209], [0.956, 6.766, 6.29], [1.975, 6.796, 12.034], [6.154, 0.969, 8.155], [7.594, 1.298, 5.987], [10.492, 2.656, 8.699], [0.578, 3.699, 7.603], [7.933, 8.553, 10.552], [2.647, 3.088, 9.993], [1.615, 6.974, 10.428], [2.282, 10.039, 10.432], [9.18, 1.547, 6.325], [5.443, 0.037, 10.538], [6.654, 5.392, 6.58], [5.846, 4.013, 11.104], [2.474, 9.751, 12.054], [1.204, 1.643, 9.077], [1.102, 10.33, 12.718], [8.396, 7.165, 12.741], [6.014, 1.149, 13.06], [0.791, 3.331, 15.454], [7.882, 5.614, 7.585], [3.874, 9.891, 6.61], [2.011, 6.292, 9.075], [0.457, 6.809, 12.663], [6.502, 6.329, 10.241], [5.508, 2.968, 6.442], [9.918, 4.552, 12.328], [10.183, 0.298, 5.976], [0.75, 9.684, 6.539], [4.953, 0.424, 5.907], [7.891, 7.087, 9.866], [9.308, 1.839, 7.924], [0.045, 3.226, 11.601], [10.235, 0.052, 10.464], [10.02, 1.88, 12.415], [0.666, 5.363, 5.467], [6.073, 1.426, 6.589], [3.725, 6.947, 6.772], [9.153, 5.271, 6.741], [5.13, 4.514, 8.58], [2.38, 4.576, 9.403], [6.242, 1.789, 14.595], [10.303, 4.247, 6.282], [4.221, 5.457, 6.315], [9.961, 3.26, 10.083], [1.046, 0.023, 9.514], [8.963, 9.851, 12.645], [6.267, 4.742, 9.767], [3.804, 10.355, 8.174], [7.65, 1.211, 15.182], [2.442, 7.147, 5.836], [4.506, 8.368, 6.535], [0.769, 9.697, 8.172], [0.193, 8.203, 6.073], [7.907, 8.666, 12.186], [6.39, 9.121, 12.559], [7.91, 7.113, 8.236], [4.909, 0.551, 9.124], [2.64, 8.208, 12.423], [7.689, 4.542, 8.807], [3.825, 2.049, 9.649], [3.37, 6.848, 8.368], [3.855, 10.388, 12.564], [9.217, 6.31, 10.485], [10.173, 0.266, 12.076], [0.97, 6.511, 24.095], [0.962, 2.509, 22.527], [0.97, 5.034, 22.711], [4.468, 1.257, 24.107], [7.902, 9.359, 18.962], [2.806, 10.2, 19.158], [2.72, 5.361, 24.527], [0.992, 2.249, 20.4], [4.354, 6.24, 18.595], [9.782, 3.638, 20.946], [6.218, 3.92, 23.001], [6.22, 0.109, 24.533], [0.966, 1.254, 24.107], [7.966, 10.288, 22.713], [1.422, 0.654, 15.576], [2.663, 3.666, 20.834], [2.668, 8.931, 20.804], [4.733, 6.345, 14.825], [6.077, 4.82, 18.87], [4.478, 2.278, 20.363], [7.969, 6.51, 24.098], [4.465, 7.758, 22.519], [0.968, 10.289, 22.705], [9.797, 5.027, 19.449], [2.717, 2.551, 24.481], [7.963, 2.511, 22.521], [4.362, 3.736, 18.941], [1.196, 9.343, 16.556], [6.221, 7.8, 24.475], [7.968, 1.259, 24.105], [4.469, 10.285, 22.718], [2.718, 3.919, 23.005], [0.88, 3.702, 18.955], [6.24, 1.202, 20.14], [2.784, 1.128, 20.682], [0.96, 8.915, 18.685], [6.218, 9.172, 23.003], [9.717, 9.175, 22.991], [9.726, 10.275, 19.039], [2.663, 4.92, 19.127], [9.628, 1.184, 20.506], [4.469, 6.505, 24.102], [2.712, 7.803, 24.472], [9.711, 2.555, 24.483], [7.964, 7.76, 22.512], [1.0, 7.585, 20.346], [0.907, 6.172, 18.613], [9.719, 5.366, 24.525], [4.468, 5.034, 22.712], [9.069, 6.13, 16.456], [9.719, 7.806, 24.462], [4.598, 7.565, 20.373], [4.465, 2.507, 22.522], [2.717, 9.171, 22.997], [8.912, 3.303, 16.881], [3.472, 3.337, 14.292], [6.331, 6.392, 20.212], [9.828, 6.432, 20.803], [7.92, 7.814, 20.34], [9.72, 0.111, 24.523], [6.218, 5.359, 24.526], [6.22, 8.787, 20.973], [3.042, 9.574, 17.1], [7.891, 2.383, 20.418], [2.714, 0.109, 24.526], [6.038, 9.05, 16.499], [7.968, 5.038, 22.71], [0.97, 7.76, 22.508], [6.215, 2.552, 24.476], [9.716, 3.922, 23.006], [6.143, 3.655, 20.847], [4.587, 8.963, 18.942], [6.143, 0.262, 17.852], [6.294, 3.377, 14.324], [3.003, 2.378, 16.076], [6.547, 2.981, 17.621], [1.086, 0.922, 18.781], [1.497, 7.541, 15.784], [9.85, 10.198, 16.928], [0.72, 5.489, 16.213], [8.281, 1.537, 18.334], [8.083, 6.318, 17.369], [4.591, 7.541, 16.652], [6.727, 6.052, 17.262], [8.026, 4.082, 19.225], [2.614, 4.602, 17.027], [2.915, 5.578, 12.341], [5.073, 1.345, 15.668], [4.889, 4.752, 13.324], [9.79, 8.96, 20.74], [8.544, 6.642, 18.658], [9.786, 1.662, 15.663], [7.897, 2.766, 17.626], [2.707, 6.432, 20.514], [4.101, 1.184, 18.487]]}, "structure_after_r2SCAN": {"cell_angstrom": [10.5, 10.5, 30.0], "elements": "O Si O O O Si Si Si Si O O Si O O Si O O Si O O O Si O O O O O Si Si Si O O O O O Si O Si O Si O O O Si Si O O O Si Si O O Si O Si O O O O O O Si O O Si O O O O O O Si Hf O O Hf O Hf O Hf O O Hf O Hf O O O O O Hf Hf Hf O O Hf O O O Hf O Hf O Hf O O O O Hf Hf Hf Hf O Hf O O O Hf O O O O O Hf O Hf O O O O Hf O O O O Hf O O O O O Hf O O Th O Th O O O O Th O B Th O O O O O Th O O Th B O O", "tags": "00010110100001111010110111100011010001011100000110011110100001100101011122221121112222111111222122112222111122111222211221212211111221112122221111111111111111111111111", "positions_angstrom": [[9.705, 2.914, 5.548], [5.353, 4.503, 6.959], [2.316, 9.972, 6.073], [1.723, 2.986, 11.315], [0.91, 6.389, 7.889], [9.618, 6.194, 12.069], [5.52, 10.445, 12.147], [0.956, 6.766, 6.29], [2.021, 6.838, 12.017], [6.154, 0.969, 8.155], [7.594, 1.298, 5.987], [10.492, 2.656, 8.699], [0.578, 3.699, 7.603], [7.923, 8.539, 10.551], [2.697, 3.104, 10.006], [1.604, 6.983, 10.411], [2.325, 10.094, 10.401], [9.18, 1.547, 6.325], [5.448, -0.053, 10.477], [6.654, 5.392, 6.58], [5.907, 3.867, 10.988], [2.546, 9.797, 12.018], [1.204, 1.643, 9.077], [1.124, 10.279, 12.664], [8.419, 7.157, 12.714], [6.265, 1.2, 12.762], [1.21, 3.403, 14.908], [7.882, 5.614, 7.585], [3.874, 9.891, 6.61], [2.011, 6.292, 9.075], [0.496, 6.833, 12.647], [6.524, 6.28, 10.257], [5.508, 2.968, 6.442], [9.959, 4.563, 12.309], [10.183, 0.298, 5.976], [0.75, 9.684, 6.539], [4.953, 0.424, 5.907], [7.906, 7.077, 9.88], [9.308, 1.839, 7.924], [0.08, 3.229, 11.603], [10.24, 0.045, 10.443], [10.075, 1.867, 12.397], [0.666, 5.363, 5.467], [6.073, 1.426, 6.589], [3.725, 6.947, 6.772], [9.153, 5.271, 6.741], [5.13, 4.514, 8.58], [2.404, 4.577, 9.384], [6.642, 1.964, 14.216], [10.303, 4.247, 6.282], [4.221, 5.457, 6.315], [9.979, 3.264, 10.082], [1.057, 0.034, 9.513], [8.985, 9.832, 12.612], [6.296, 4.71, 9.734], [3.804, 10.355, 8.174], [8.026, 1.351, 14.821], [2.442, 7.147, 5.836], [4.506, 8.368, 6.535], [0.769, 9.697, 8.172], [0.193, 8.203, 6.073], [7.914, 8.656, 12.195], [6.391, 9.102, 12.543], [7.91, 7.113, 8.236], [4.909, 0.551, 9.124], [2.741, 8.245, 12.308], [7.689, 4.542, 8.807], [3.85, 2.045, 9.628], [3.37, 6.848, 8.368], [3.925, 10.458, 12.535], [9.239, 6.3, 10.478], [10.19, 0.242, 12.057], [1.497, 6.575, 23.482], [1.489, 2.573, 21.914], [1.497, 5.098, 22.098], [4.995, 1.321, 23.494], [8.432, 9.479, 18.399], [3.355, 10.252, 18.563], [3.247, 5.425, 23.914], [1.528, 2.319, 19.802], [4.85, 6.295, 18.02], [10.279, 3.709, 20.321], [6.745, 3.984, 22.388], [6.747, 0.173, 23.92], [1.494, 1.318, 23.494], [8.493, 10.352, 22.1], [1.815, 0.781, 15.146], [3.202, 3.732, 20.218], [3.195, 8.996, 20.203], [5.135, 6.549, 14.324], [6.522, 4.911, 18.242], [4.994, 2.355, 19.746], [8.496, 6.574, 23.485], [4.992, 7.822, 21.906], [1.495, 10.353, 22.092], [10.322, 5.109, 18.842], [3.244, 2.615, 23.868], [8.49, 2.575, 21.908], [4.817, 3.771, 18.264], [1.628, 9.412, 16.01], [6.748, 7.864, 23.862], [8.495, 1.323, 23.492], [4.996, 10.349, 22.105], [3.245, 3.983, 22.392], [1.414, 3.764, 18.362], [6.797, 1.299, 19.513], [3.3, 1.191, 20.076], [1.48, 8.995, 18.119], [6.745, 9.236, 22.39], [10.244, 9.239, 22.378], [10.268, 10.31, 18.502], [3.164, 5.01, 18.515], [10.172, 1.234, 19.942], [4.996, 6.569, 23.489], [3.239, 7.867, 23.859], [10.238, 2.619, 23.87], [8.491, 7.824, 21.899], [1.518, 7.641, 19.762], [1.399, 6.257, 18.027], [10.246, 5.43, 23.912], [4.995, 5.098, 22.099], [9.478, 6.488, 15.744], [10.246, 7.87, 23.849], [5.118, 7.626, 19.788], [4.992, 2.571, 21.909], [3.244, 9.235, 22.384], [9.531, 3.732, 16.4], [3.901, 3.281, 13.871], [6.859, 6.474, 19.602], [10.352, 6.48, 20.207], [8.419, 7.888, 19.732], [10.247, 0.175, 23.91], [6.746, 5.423, 23.913], [6.731, 8.859, 20.357], [3.504, 9.657, 16.491], [8.441, 2.415, 19.852], [3.241, 0.173, 23.913], [6.538, 9.252, 15.882], [8.495, 5.102, 22.097], [1.498, 7.824, 21.896], [6.742, 2.616, 23.863], [10.244, 3.986, 22.393], [6.653, 3.746, 20.197], [5.076, 8.996, 18.333], [6.776, 0.448, 17.208], [6.733, 3.524, 13.87], [3.362, 2.427, 15.719], [7.112, 3.277, 16.998], [1.617, 1.022, 18.143], [1.885, 7.627, 15.225], [10.272, 10.228, 16.412], [1.074, 5.562, 15.615], [8.887, 1.798, 17.713], [8.554, 6.513, 16.733], [5.101, 7.725, 16.14], [7.192, 6.246, 16.692], [8.551, 4.085, 18.565], [3.049, 4.743, 16.402], [2.922, 5.602, 12.331], [5.5, 1.533, 15.303], [5.128, 4.836, 13.059], [10.318, 9.008, 20.151], [9.061, 6.69, 18.048], [10.197, 1.808, 15.406], [8.489, 3.25, 17.246], [3.214, 6.492, 19.922], [4.664, 1.22, 17.93]]}, "run_times": ["melt and quench of 2 cells with the learned potential PET-MAD, 64 runs (167 atoms): 2,367 to 5,486 s each on 4 vCPUs (AMD EPYC, Intel Xeon).", "r²SCAN relaxation, 128 runs (167 atoms): 151 to 1,305 s each on 16 vCPUs (AMD EPYC, Intel Xeon).", "HSE06 single point, 4 runs (167 atoms): 779 to 1,494 s each on 16 vCPUs (AMD EPYC, Intel Xeon)."]}